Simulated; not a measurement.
{"formula": "Ge3F8", "space_group": "P2_1/c", "property": "surface energy and band edges", "of": {"face": "(0 1 0)", "termination": "Ge (out of GeF), with half a plane of F at 0.52 Å, half a plane of F at 1.11 Å, F (out of GeF) at 1.65 Å, F at 1.75 Å, Ge at 2.05 Å, F at 2.36 Å, GeF at 2.49 Å, 2 F at 3.02 Å, 2 F at 3.61 Å, GeF at 4.14 Å and F at 4.27 Å beneath it as cut"}, "method": {"name": "r²SCAN+rVV10 on a slab", "program": "dft"}, "notes": ["The cut isn't flat, but goes round some atoms.", "The cut breaks 3.5 Ge–F (1.94 Å) bonds per nm², besides 3.5 Ge–F (2.48 Å) contacts, for the two new faces together.", "The slab is bare and stoichiometric. A learned potential (PET-OMat) chose its cut and starting positions, from which r²SCAN+rVV10 relaxed it, with its middle held.", "The remaining notes are on the crystal's structure and ground state.", "The gap of a halide in r²SCAN+rVV10 is typically 25 to 35% too narrow, by our tests."], "caution": "Some of these results are doubtful; see the notes after them.", "structure": {"cell": {"a": 4.86, "b": 5.038, "c": 12.606, "beta": 111.89}, "sites": [["Ge", "2a", 0, 0, 0], ["Ge", "4e", 0.3748, 0.0926, 0.3317], ["F", "4e", 0.0159, 0.5602, 0.3623], ["F", "4e", 0.219, 0.6952, 0.0584], ["F", "4e", 0.3317, 0.1867, 0.0375], ["F", "4e", 0.4127, 0.0799, 0.752]], "relaxed_in": "r²SCAN+rVV10", "starting_structure": "a calculated one from the Materials Project", "slab": {"atoms": 66, "thickness_A": 15.1, "surface_cell": {"a": 4.86, "b": 11.7, "gamma": 90.8}}}, "values": {"surface_energy_J_per_m2": null, "ionisation_energy_eV": null, "electron_affinity_eV": null}, "ground_state": {"method": "r²SCAN+rVV10", "program": "dft", "energy_above_hull_meV_per_atom": 0, "magnetic_order": "none"}, "notes_on_the_results": {"notes": ["More than 3.5 Å below the face, neighbouring atoms move 0.5 Å against each other as the slab relaxes, so it may no longer be a piece of this crystal. So its figures are unreliable, and none is given as a value."], "on_the_method": {"known_error": "None applies, since it gives no value."}}, "run_times": {"this_property": ["The learned potential PET-OMat, first guess at the structure, which DFT may not use (22 atoms): 12 s on 4 vCPUs (AMD EPYC).", "The learned potential PET-OMat, screening and relaxations of candidate slabs, 4 runs: from 2.2 min (at most 128 atoms, 1 face) to 11 min (at most 128 atoms, 15 faces) on 16 vCPUs (AMD EPYC), summing to 24 min.", "r²SCAN+rVV10 relaxation in a fixed cell, 7 runs (8 k-points, cell with vacuum): from 52 s (66 atoms, 9 steps) to 2.1 min (66 atoms, 21 steps) on 16 vCPUs (AMD EPYC), summing to 11 min.", "r²SCAN+rVV10 single point, 11 runs: from 5 s (22 atoms, 60 k-points) to 56 s (110 atoms, 8 k-points, cell with vacuum) on 16 vCPUs (AMD EPYC), summing to 5.1 min.", "r²SCAN+rVV10 single point, 2 runs (22 atoms): 13 s (50 k-points) and 14 s (48 k-points) on 4 vCPUs (AMD EPYC).", "r²SCAN+rVV10 single point with band energies, 3 runs (cell with vacuum): from 1.7 min (110 atoms, 8 k-points, bands at 18 k-points) to 2.0 min (110 atoms, 10 k-points, bands at 22 k-points) on 16 vCPUs (AMD EPYC), summing to 5.3 min.", "r²SCAN+rVV10 single point with band energies, 2 runs (22 atoms, bands at 1 k-point): 9 s (18 k-points) and 11 s (24 k-points) on 4 vCPUs (AMD EPYC).", "HSE06 single point with band energies (22 atoms, 18 k-points, bands at 5 k-points): 25 s on 16 vCPUs (AMD EPYC).", "HSE06 single point, 3 runs (66 atoms, cell with vacuum): from 54 s (3 k-points) to 2.4 min (6 k-points) on 16 vCPUs (AMD EPYC), summing to 4.5 min.", "Together these used 14 vCPU-hours.", "These runs were for 4 cuts of its faces together."]}}